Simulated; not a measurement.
{"formula": "Cr2WO6", "space_group": "P4_2/mnm", "property": "electric field gradients and quadrupole couplings", "method": {"name": "r²SCAN+U (U = 1 eV on Cr and 3 eV on W)", "program": "dft", "known_error": "In our tests on 74 crystals, none a known magnet or with a U, 83 quadrupole couplings lay typically 10% from the measured ones, but small ones can be far off, and in four salts with nearly degenerate d orbitals Fe's Mössbauer splittings were mostly 1.6 to 3 times too large."}, "notes": ["The gradients are for atoms at rest. Vzz is the tensor's principal value of largest size. A coupling is the size of eQVzz/h, for the isotope's tabulated quadrupole moment Q (Stone, IAEA, INDC(NDS)-0833, 2021). A site's number counts its element's sites in the structure's order.", "Spin–orbit coupling is left out, which can move the gradients at and beside W. In our tests it moved some heavy elements' by next to nothing, and Bi's in Bi₂Se₃ by over half.", "We haven't compared a gradient at W with measurement, so the known error doesn't cover it.", "The gradients are those of the magnetic state, whose order, uneven filling of the orbitals or slight distortion can give a site a gradient or an asymmetry that the structure's symmetry forbids. Where it makes a site's atoms differ, the largest is given. An NQR line leaves out the hyperfine field of that order, which would split it.", "The remaining notes are on the crystal's structure and ground state.", "In our tests on oxides, the gap in r²SCAN with a U missed measured ones by 0.5 eV on average, and was about as often too wide as too narrow.", "r²SCAN+U can choose the wrong magnetic order, or give one to a crystal that really has none."], "values": {"sites": {"Cr": {"Vzz_1e21_V_per_m2": -0.139, "asymmetry": 0.18, "isotope": "53Cr", "quadrupole_coupling_size_MHz": 0.504, "highest_NQR_line_MHz": 0.253}, "W": {"Vzz_1e21_V_per_m2": -10.0, "asymmetry": 0.66}, "O1": {"Vzz_1e21_V_per_m2": -5.54, "asymmetry": 0.4, "Vzz_axis": "at right angles to c", "isotope": "17O", "quadrupole_coupling_size_MHz": 3.43, "highest_NQR_line_MHz": 0.998}, "O2": {"Vzz_1e21_V_per_m2": -4.57, "asymmetry": 0.76, "Vzz_axis": "at right angles to c", "isotope": "17O", "quadrupole_coupling_size_MHz": 2.83, "highest_NQR_line_MHz": 0.779}}}, "structure": {"cell": {"a": 4.587, "c": 8.892}, "sites": [["Cr", "4e", 0, 0, 0.3351], ["W", "2a", 0, 0, 0], ["O", "4f", 0.2989, 0.2989, 0], ["O", "8j", 0.3048, 0.3048, 0.3396]], "relaxed_in": "r²SCAN+U (U = 1 eV on Cr and 3 eV on W)", "starting_structure": "a measured one from the Crystallography Open Database"}, "ground_state": {"method": "r²SCAN+U", "program": "dft", "energy_above_hull_meV_per_atom": 0, "magnetic_order": "antiferromagnetic"}, "notes_on_the_results": {"notes": ["By Löwdin's projections, O1's p orbital along the axis of Vzz holds 1.75 electrons, and the two across it 1.63 each on average; O2's p orbital along the axis of Vzz holds 1.72 electrons, and the two across it 1.63 each on average. These counts move charge from anions to cations, so they compare only between sites with like neighbours, and to about 0.03 electron. So small an imbalance says little about the gradient."]}, "run_times": {"this_property": ["r²SCAN+U single point with electric field gradients (18 atoms, 192 k-points, spin-polarised): 88 s on 4 vCPUs (AMD EPYC).", "r²SCAN+U single point (18 atoms, 192 k-points, spin-polarised): 37 s on 4 vCPUs (AMD EPYC).", "Together these used 8.3 vCPU-minutes."]}}